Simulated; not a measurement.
{"formula": "AuBiSb", "space_group": "C2", "property": "Mössbauer parameters", "of": {"nucleus": "197Au"}, "method": {"name": "r²SCAN+rVV10", "program": "dft", "known_error": "Those of linear gold(I) were 11 to 38% too small, and those of square-planar gold(III) up to 1.9 mm/s off, most of all where the measured one is near zero."}, "notes": ["Spin–orbit coupling is left out, which can move the gradients at and beside Au, Bi and Sb. In our tests it moved some heavy elements' by next to nothing, and Bi's in Bi₂Se₃ by over half.", "The line was fitted to shifts from −1.47 to +2.45 mm/s, so one outside that range may be further off."], "caution": "The crystal's structure or ground state is in some doubt; see the notes after the results.", "values": {"sites": {"Au": {"isomer_shift_mm_per_s": null, "quadrupole_splitting_mm_per_s": 2.74, "Vzz_1e21_V_per_m2": 25.8, "asymmetry": 0.11, "Vzz_axis": "at 86° to its shortest bond (to Sb)"}}}, "structure": {"cell": {"a": 7.237, "b": 7.19, "c": 7.311, "beta": 116.84}, "sites": [["Au", "4c", 0.2431, 0, 0.2316], ["Bi", "4c", 0.2352, 0.8562, 0.5921], ["Sb", "4c", 0.2215, 0.6468, 0.094]], "relaxed_in": "r²SCAN+rVV10", "starting_structure": "a calculated one, made by putting other elements into a structure from the Materials Project or the Crystallography Open Database and relaxing it with the learned potential PET-OMat"}, "ground_state": {"method": "r²SCAN+rVV10", "program": "dft", "energy_above_hull_meV_per_atom": 53, "magnetic_order": "none"}, "notes_on_the_results": {"notes": ["The parameters are for atoms at rest. Velocities are for the γ ray of 77.3 keV. The splitting has the sign of eQVzz, for the ground level's tabulated quadrupole moment Q of +547 mb (Stone, IAEA, INDC(NDS)-0833, 2021).", "At Au the isomer shift comes out as +2.77 mm/s.", "By Löwdin's projections in the DFT code, Au's d orbitals hold 9.67 electrons, and dxy + dx²−y² − (dxz + dyz)/2 − dz² is −0.16, with z along the axis of Vzz. These counts move charge from anions to cations, so they compare only between sites with like neighbours, and to about 0.03 electron. A positive imbalance makes Vzz more positive, but uneven p orbitals, which aren't counted, often outweigh it.", "The isomer shift is against a source in Pt, from the density at the nucleus by a straight line that is fitted to the measured shifts of 12 sites. It misses those by nearly a fifth of their range, so the shift isn't given as a value.", "The remaining notes are on the crystal's structure and ground state.", "The crystal lies 53 meV per atom above another structure of this formula, one from Alexandria in space group P2_13."]}, "run_times": {"this_property": ["r²SCAN+rVV10 single point with electric field gradients (6 atoms, 2,640 k-points): 84 s on 16 vCPUs (Intel Xeon).", "r²SCAN+rVV10 single point with electric field gradients on a coarser k-mesh as a check (6 atoms, 1,215 k-points): 2.3 min on 4 vCPUs (Intel Xeon).", "r²SCAN+rVV10 single point (6 atoms, 512 k-points): 16 s on 16 vCPUs (AMD EPYC).", "Together these used 36 vCPU-minutes."]}}